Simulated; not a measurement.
{"formula": "NdAuSb", "space_group": "P6_3/mmc", "property": "surface energy and work function", "of": {"face": "(1 0 -1 4)", "termination": "Au, with Sb at 0.26 Å beneath it as cut"}, "method": {"name": "r²SCAN on a slab", "program": "our DFT code", "known_error": "In our r²SCAN tests, work functions were 0.2 eV too low on average and up to 0.7 (37 faces of 16 crystals), and five elements' mean surface energies within 21% of measurement; compounds' are untested."}, "notes": ["The surface stress is rough: in our test on one face of a metal, it went from 0.8 to 1.9 N/m with the mesh and the thickness.", "The cut breaks 11.2 Nd–Au (3.05 to 3.81 Å), 11.2 Nd–Sb (3.25 to 3.56 Å), 3.7 Au–Sb (2.81 Å) and 1.9 Au–Au (2.97 Å) bonds per nm², for the two new faces together.", "The slab is bare and stoichiometric. A learned potential (PET-OMat) chose its cut and starting positions, from which r²SCAN relaxed it. A reconstruction may have been missed, and no other thickness was tried.", "The values leave out spin–orbit coupling.", "The remaining notes are on the crystal's structure and ground state.", "Nd is calculated as trivalent, with its 4f electrons held in the core, so their moment and levels are left out. Its PAW file is pslibrary's, regenerated with an added f projector that was set by agreement with VASP.", "The ground state's values with spin–orbit coupling are our DFT code's without it, plus the changes that VASP finds in r²SCAN, since our DFT code can't add it with our PAW files that hold 4f electrons in the core."], "caution": "Some of these results are doubtful; see the notes after them.", "structure": {"cell": {"a": 4.621, "c": 16.819}, "sites": [["Nd", "2a", 0, 0, 0], ["Nd", "2b", 0, 0, 0.25], ["Au", "4f", "1/3", "2/3", 0.1618], ["Sb", "4f", "1/3", "2/3", 0.6103]], "relaxed_in": "r²SCAN", "starting_structure": "a measured one from the Crystallography Open Database", "slab": {"atoms": 48, "thickness_A": 11.6, "surface_cell": {"a": 4.62, "b": 23.22, "gamma": 90.0}}}, "values": {"surface_energy_J_per_m2": 0.79, "work_function_eV": 3.78, "tensile_surface_stress_averaged_over_directions_N_per_m": 1.0, "outer_atoms_move_out_from_slab_middle_A": {"Au": -0.61}}, "ground_state": {"method": "r²SCAN", "program": "our DFT code", "energy_above_hull_meV_per_atom": 2, "magnetic_order_without_4f_moments": "none"}, "notes_on_the_results": {"notes": ["Relaxing moves Au atoms by up to 1.4 Å, so the values are of a face that has rearranged, and may no longer end as it was cut.", "The remaining notes are on the crystal's structure and ground state.", "The ground state's bands, in r²SCAN, touch or overlap only slightly, and that functional can close a real gap."]}, "run_times": {"this_property": ["The learned potential PET-OMat, first guess at the structure, which DFT may not use (12 atoms): 11 s on 4 vCPUs (AMD EPYC).", "The learned potential PET-OMat, screening and relaxations of candidate slabs, 3 runs (at most 112 atoms): from 38 s (1 face) to 5.5 min (14 faces) on 16 vCPUs, summing to 8.2 min.", "Our DFT code, r²SCAN relaxation in a fixed cell, 6 runs (cell with vacuum): from 19 s (12 atoms, 64 k-points, 6 steps) to 3.9 min (72 atoms, 12 k-points, 6 steps) on 16 vCPUs (AMD EPYC), summing to 12 min.", "Our DFT code, r²SCAN single point, 9 runs: from 46 s (12 atoms, 816 k-points) to 3.2 min (72 atoms, 24 k-points, cell with vacuum) on 16 vCPUs (AMD EPYC), summing to 15 min.", "Our DFT code, r²SCAN single point, 2 runs (12 atoms): 46 s (576 k-points) and 64 s (144 k-points, cell with vacuum) on 4 vCPUs (AMD EPYC).", "Together these used 9.5 vCPU-hours.", "These runs were for 6 cuts of its faces together."]}}